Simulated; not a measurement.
{"subject": "a clean grain boundary", "material": "Rh (fcc)", "boundary": "Σ5 (001) twist boundary", "method": "Plane-wave PAW DFT in our DFT code, at 0 K, without vibrations or spin–orbit coupling. The cell is a periodic bicrystal of 75 atoms, with two equivalent boundaries about 15 Å apart. r²SCAN relaxed its atoms (to 0.01 eV/Å, from a shaken start in place of the program's test for saddles) and its third vector, with the other two held at r²SCAN's bulk lattice. The boundary's energy is the bicrystal's excess over the perfect crystal, on the same k-points in the plane. The work of separation is the energy to part one boundary into two faces in the same repeat, so it has no plastic work and no larger reconstruction. The faces are as the cut leaves them, and may keep part of the boundary. r²SCAN relaxed the faces on a coarser mesh, and their energy is on the bicrystal's. The values in PBEsol and RPBE are single points on r²SCAN's structures, scaled evenly to each method's own bulk volume. The bicrystal's mesh has 98 k-points, a Gaussian smearing of 0.15 eV is extrapolated to none, and the smooth cutoff's middle is 450 eV in r²SCAN, 450 eV in PBEsol and 450 eV in RPBE. The search for lower electronic states was on for these energies.", "search": "Potentials only proposed the structures. 1,241 trials, many with annealing, varied the grains' slide and the boundary's number of atoms, in repeats of up to 2 coincidence cells. Most ran on the learned potential NEP89, and the learned potential PET-MAD ranked the best. The first two searches, which were independent, ended on the same energy. r²SCAN relaxed 5 candidates, and this is the lowest that ended soundly, or the simplest within 0.003 J/m² plus 0.7% of it. The cut is the weakest that the potential found among 54 flat and wavy ones.", "lab_check": "This sort missed its lab check, of clean boundaries in metals. The median of three of our higher-energy boundaries stood for a polycrystal. The energies were measured hot, and ours are at 0 K. Works of separation are unchecked.", "our_tests": "These are of samples from all our crystals. Of 62 boundaries searched again, about three times as long and from other seeds, 4 fell by 3 to 5% in energy and no other by over 1%. In 30, grains 1.7 times as thick changed the energy by 1.3% on average (at most 6.5%), and the excess volume by 0.03 Å (10% of its mean). Relaxing 13 again, with no symmetry and the program's own tolerances and test for saddles, left 12 within 0.5%, while one grain of the other transformed. On six, VASP's r²SCAN was within 3% of our DFT code's in the work of separation, and in the energy within 4%, or 0.003 J/m² for a twin of 0.02.", "geometry": {"disorientation_deg": 36.9, "lower_grain's_directions": {"x": "[310]", "y": "[-130]"}, "r²SCAN_lattice_constants_A": [3.801, 3.801, 3.801], "in_series": ["twist on (001), at 36.9° (the twist angle)"]}, "boundary_energy_J_m2": {"r²SCAN": 1.203, "PBEsol": 1.341, "RPBE": 1.093}, "work_of_separation_J_m2": {"r²SCAN": 4.09, "PBEsol": 4.33, "RPBE": 3.19}, "agreement": "The methods agree on the sign of the boundary's energy, and span 21% of r²SCAN's value. The methods agree on the sign of the work of separation, and span 28% of r²SCAN's value.", "r²SCAN_form": {"about": "A bond joins atoms within 3.24 Å. An atom is disturbed if its nearest shells, of twelve or more atoms, lie, as a root mean square, over a tenth of the shortest bond from their places in either grain. A hole's radius is the distance from its middle to the nearest nucleus. Counts are for one boundary.", "excess_volume_A3_per_A2": 0.25, "repeat_in_coincidence_cells": 1, "repeat's_area_A2": 36.1, "the_boundary's_plane_is": "no mirror or glide plane", "disturbed_atoms_per_nm2": 27.7, "net_bonds_missing_per_nm2": 22.2, "bonds_cut_in_separation_per_nm2": 33.2, "shortest_distances_A": {"bicrystal": {"Rh–Rh": 2.46}, "bulk": {"Rh–Rh": 2.69}}, "roomiest_hole's_radius_A": {"bicrystal": 2.0, "bulk": 1.9}}, "r²SCAN_sites": {"about": "The 2 most disturbed of the boundary's unlike sites, and then the bulk's.", "columns": ["element", "height_over_the_boundary_A", "in_each_repeat", "bonds", "shortest_bond_A", "mean_bond_A", "voronoi_volume_A3", "bader_charge_e"], "rows": [["Rh", 0.9, 2, 12, 2.72, 2.77, 15.3, -0.02], ["Rh", 1.15, 8, 10, 2.46, 2.65, 14.5, 0.0], ["Rh", "bulk", null, 12, 2.69, 2.69, 13.7, 0.0]]}, "r²SCAN_other_forms": [{"repeat_in_coincidence_cells": 2, "boundary_energy_J_m2": 1.235, "excess_volume_A3_per_A2": 0.26}, {"repeat_in_coincidence_cells": 2, "boundary_energy_J_m2": 1.276, "excess_volume_A3_per_A2": 0.26}], "r²SCAN_structure": {"about": "The relaxed bicrystal, in Cartesian Å. One boundary lies at z = 14.51, and the other at about 1.", "cell": [[6.009, 0.0, 0.0], [0.0, 6.009, 0.0], [-1.795, 2.99, 29.013]], "atoms": ["Rh 1.20 3.61 0.05", "Rh 4.21 0.60 1.85", "Rh 1.78 5.39 2.10", "Rh 0.62 1.82 2.10", "Rh 5.42 4.19 2.10", "Rh 2.99 3.03 2.10", "Rh 4.80 2.39 3.91", "Rh 3.61 4.82 3.92", "Rh 2.41 1.20 3.92", "Rh -0.01 6.01 3.92", "Rh 1.20 3.61 3.95", "Rh 5.40 4.21 5.83", "Rh 0.60 1.79 5.83", "Rh 3.01 3.00 5.83", "Rh 4.21 6.61 5.83", "Rh 1.80 5.42 5.83", "Rh 4.81 2.40 7.72", "Rh 0.00 6.01 7.73", "Rh 2.41 1.21 7.73", "Rh 3.60 4.80 7.73", "Rh 1.20 3.61 7.73", "Rh 4.20 6.60 9.62", "Rh 1.80 5.41 9.63", "Rh 0.61 1.80 9.63", "Rh 5.41 4.21 9.63", "Rh 3.00 3.01 9.63", "Rh 4.81 2.40 11.50", "Rh 0.01 6.01 11.54", "Rh 2.40 7.20 11.54", "Rh 3.60 4.81 11.54", "Rh 1.21 3.62 11.54", "Rh 3.02 2.98 13.36", "Rh -0.62 4.19 13.36", "Rh 0.59 1.82 13.36", "Rh 4.23 6.63 13.36", "Rh 1.80 5.41 13.61", "Rh 4.81 2.40 15.40", "Rh 1.23 7.19 15.65", "Rh 3.59 5.98 15.65", "Rh 0.02 4.82 15.65", "Rh 2.39 3.61 15.65", "Rh -0.60 6.62 17.47", "Rh 0.59 2.99 17.47", "Rh 4.21 4.19 17.47", "Rh 3.02 7.81 17.47", "Rh 1.81 5.40 17.51", "Rh 2.41 3.59 19.38", "Rh -0.01 4.80 19.39", "Rh 3.62 6.01 19.38", "Rh -1.20 2.40 19.39", "Rh 1.20 7.21 19.39", "Rh 4.20 4.20 21.28", "Rh 3.01 7.80 21.28", "Rh 0.60 3.00 21.28", "Rh 1.81 5.40 21.29", "Rh -0.59 6.60 21.29", "Rh -1.20 2.40 23.18", "Rh 2.41 3.60 23.18", "Rh 0.01 4.80 23.19", "Rh 1.21 7.21 23.19", "Rh 3.61 6.00 23.19", "Rh -0.60 6.60 25.08", "Rh 3.01 7.80 25.08", "Rh 4.22 4.20 25.08", "Rh 0.60 2.99 25.08", "Rh 1.81 5.41 25.09", "Rh 2.41 3.60 26.96", "Rh 3.62 6.01 27.00", "Rh 0.00 4.81 27.00", "Rh 1.19 7.20 27.00", "Rh -1.19 8.39 27.00", "Rh 1.83 5.39 28.81", "Rh 4.19 4.18 28.82", "Rh 0.62 3.02 28.82", "Rh 2.99 7.82 28.82"]}, "run_times": ["search for the boundary's low forms, on the learned potential NEP89 (in LAMMPS) and the learned potential PET-MAD, 2 runs: 474 to 494 s each on 16 vCPUs (AMD EPYC).", "r²SCAN relaxation of the bulk, in our DFT code (1 atoms): 15 s on 16 vCPUs (AMD EPYC).", "r²SCAN relaxation of one form of the boundary, with single points of it and of the perfect crystal, in our DFT code, 2 runs (75 atoms): 253 to 291 s each on 16 vCPUs (AMD EPYC).", "r²SCAN relaxation of one form of the boundary, with single points of it and of the perfect crystal, in our DFT code, 3 runs (140 to 150 atoms): 225 to 472 s each on 32 vCPUs (AMD EPYC).", "search for the boundary's lowest vacancy and self-interstitial, on the search's potentials (150 atoms): 113 s on 16 vCPUs (Intel Xeon).", "r²SCAN relaxation of the boundary's supercell, in our DFT code, 2 runs (150 atoms): 84 to 94 s each on 16 vCPUs (AMD EPYC).", "search for the weakest cut, on the learned potential PET-MAD (75 atoms): 84 s on 16 vCPUs (AMD EPYC).", "r²SCAN relaxation and single point of the cleaved cell, in our DFT code (75 atoms): 2,544 s on 16 vCPUs (AMD EPYC).", "r²SCAN single points of the bicrystal and the perfect crystal, in our DFT code (75 atoms): 727 s on 16 vCPUs (AMD EPYC).", "PBEsol relaxation of the bulk, in our DFT code (1 atoms): 12 s on 16 vCPUs (AMD EPYC).", "PBEsol single points of the bicrystal and the perfect crystal, in our DFT code (75 atoms): 464 s on 16 vCPUs (AMD EPYC).", "PBEsol single point of the cleaved cell, in our DFT code (75 atoms): 473 s on 16 vCPUs (AMD EPYC).", "RPBE relaxation of the bulk, in our DFT code (1 atoms): 13 s on 16 vCPUs (AMD EPYC).", "RPBE single points of the bicrystal and the perfect crystal, in our DFT code (75 atoms): 534 s on 16 vCPUs (AMD EPYC).", "RPBE single point of the cleaved cell, in our DFT code (75 atoms): 480 s on 16 vCPUs (AMD EPYC).", "r²SCAN single points of the bicrystal and the perfect crystal, in our DFT code, 2 runs (140 to 150 atoms): 1,440 to 1,567 s each on 32 vCPUs (AMD EPYC)."]}